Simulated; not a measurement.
{"material": "amorphous SiO₂/largely crystalline HfO₂ with an oxide layer of 75% Sr and 25% Ba", "family": "dipole layers between amorphous silica and largely crystalline hafnia", "design": {"dopant": "Ba", "codopant": "Sr", "share": 75}, "added_cations_1e14_per_cm2": {"Ba": 1.81, "Sr": 5.44}, "method": "Learned potentials made this structure. NEP89 quenched the two films, and PET-MAD relaxed them, and then, with every mass set to 25 u, melted the middle of the stack at 5000 K, held it at 3200 K for 4.5 ps, cooled it to 1400 K in 9 ps and then to 100 K, and relaxed it. r²SCAN at 500 eV (PAW, Γ point, dipole correction) then relaxed it for up to 12 steps, towards 0.12 eV/Å. Atoms tagged 0 stayed where the potentials put them, and those tagged 2 moved as one body. The undoped stacks' and crystalline oxides' values were calculated beforehand in the DFT code, with the same PAW files. A threshold shift is the vacuum step of a blank, which is the same stack with a layer of HfO₂, less this stack's.", "check_against_measurements": "This method missed its check: for six elements, differences between mean shifts were 0.32 V off, where 0.25 was allowed and predicting no change gives 0.44. That supports a large change's direction, and not its size. The other quantities are unchecked. No measured shift was compared for Ba. Measured with Sr alone, in other stacks: the most negative of five caps of unknown dose (Kirsch et al., Applied Physics Letters, 2008), whose shifts were 0.25 to 0.6 V in size (Sivasubramani et al., VLSI Symposium 2007).", "limits": "There is no silicon channel, gate metal or fixed charge, and the layer was put at the interface by hand. The potentials have no explicit long-range electrostatics. PET-MAD's energies favour large dipoles more than r²SCAN's do, so it probably exaggerates differences between layers. The slab's free faces can set its gap. The melt's height is fixed by an assumed volume for each oxide, which the added thickness mostly repeats.", "note": "This is one small glass. Its step scatters from glass to glass by 0.6 to 1.2 V, depending on the layer, so only the mean of many is a prediction. A state's shares are as the DFT code divides it among the atoms, and another division would give other shares.", "zero_of_the_shifts": "The blank only adds HfO₂ to HfO₂, which should shift nothing, yet its vacuum step lies 0.26 ± 0.05 V from that of the stack with no layer, for an unknown cause. So the zero of these shifts is unsure by about that much, and those from the blank were mostly more negative than the measured ones.", "threshold_shift_of_all_cells_V": {"mean": -1.08, "standard_error": 0.088, "cells": 127, "mean_from_the_stack_with_no_layer": -0.823}, "r2SCAN": {"vacuum_step_hafnia_less_silica_eV": 0.902, "slab_gap_eV": 3.101, "highest_filled_state_shares": {"O": 0.95, "Si": 0.0, "Hf": 0.04, "Sr": 0.0, "Ba": 0.0}, "lowest_empty_state_shares": {"O": 0.73, "Si": 0.25, "Hf": 0.0, "Sr": 0.03, "Ba": 0.0}, "threshold_shift_V": -1.918, "largest_force_left_eV_per_angstrom": 0.099, "dopants": {"Ba": {"effective_coordination_number": 6.38, "oxygen_bond_angstrom": 2.771, "share_of_its_oxygens_on_Si": 0.14, "share_of_its_oxygens_on_Hf": 0.86}, "Sr": {"effective_coordination_number": 5.12, "oxygen_bond_angstrom": 2.55, "share_of_its_oxygens_on_Si": 0.5, "share_of_its_oxygens_on_Hf": 0.63}}, "Si_O_Si_bridges": 44, "oxygens_on_one_Si": 9, "O_O_bonds": 0}, "structure_from_the_learned_potentials": {"cell_angstrom": [10.5, 10.5, 29.0], "elements": "O Si O O O Si Si Si Si O O Si O O O O Si O O O O O O Si O Si O O O O O Si O O O O Si O O Si O O Si O Si Si O O O Si Si Si Si O Si Si O Si O O O Si Si O O O O O O O O O O Hf O O O Hf Hf Hf O O O Hf O O O O Hf Hf Hf Hf O Hf Hf O O O O O Hf Hf O O O Hf Hf Hf O O O O O O O Hf O O O O O O O Hf O O Hf Hf Hf O O Hf O O O O Hf O O O O O O Hf Sr Sr O O O Ba O O O Ba O O Sr Sr Sr Sr", "tags": "1001110111111100000110001101011101111010101110000101000111010000011100012222111221212111111121221122212122212222111211122112121221112211221122121111111111111111", "positions_angstrom": [[3.902, 9.179, 12.035], [4.524, 10.298, 5.74], [1.972, 4.996, 6.286], [3.577, 0.071, 9.824], [2.328, 3.579, 11.841], [3.862, 3.096, 11.839], [3.104, 3.962, 6.857], [1.33, 3.913, 13.195], [4.919, 8.151, 12.785], [0.858, 8.391, 10.278], [1.521, 2.916, 14.41], [0.711, 9.223, 11.756], [3.99, 1.456, 12.042], [8.183, 4.423, 10.986], [4.598, 0.019, 7.378], [3.506, 0.895, 5.077], [0.924, 6.164, 6.752], [7.426, 4.479, 6.134], [9.435, 8.549, 8.45], [1.708, 5.42, 13.556], [7.254, 10.427, 12.008], [1.912, 10.171, 6.682], [0.801, 6.593, 8.321], [9.848, 1.529, 6.085], [1.016, 8.114, 12.832], [7.512, 4.602, 14.77], [3.828, 8.836, 5.516], [8.986, 1.914, 11.557], [4.62, 3.964, 6.19], [5.66, 3.882, 17.788], [7.185, 6.536, 9.54], [10.397, 7.553, 9.268], [3.237, 8.404, 8.035], [8.017, 3.459, 13.411], [9.061, 4.932, 15.23], [4.713, 6.104, 9.893], [3.318, 0.077, 11.434], [7.57, 10.186, 7.334], [6.76, 3.267, 15.377], [2.565, 8.672, 6.561], [9.705, 9.805, 11.868], [9.697, 3.078, 6.491], [8.909, 3.447, 12.093], [6.058, 7.741, 11.63], [5.851, 7.317, 10.05], [2.15, 1.126, 5.96], [9.974, 0.565, 7.398], [9.91, 5.659, 6.368], [6.497, 2.114, 6.721], [4.712, 4.595, 9.221], [7.138, 0.727, 6.15], [8.576, 0.372, 11.27], [8.919, 4.444, 6.84], [8.658, 4.427, 8.458], [4.135, 9.626, 8.663], [8.375, 5.416, 9.744], [5.373, 8.668, 9.282], [4.943, 5.349, 13.799], [6.092, 4.233, 8.336], [1.727, 0.002, 11.667], [2.488, 2.455, 6.856], [8.942, 10.105, 8.216], [6.124, 3.7, 6.792], [1.508, 7.546, 6.078], [8.492, 1.073, 5.305], [10.408, 3.956, 12.369], [8.638, 0.217, 9.658], [9.616, 6.426, 10.144], [3.309, 4.565, 8.322], [6.03, 0.002, 5.204], [0.724, 1.404, 5.228], [4.558, 3.524, 10.428], [3.614, 2.724, 22.105], [5.365, 3.841, 22.386], [0.118, 5.251, 21.904], [5.358, 5.212, 23.855], [0.11, 4.879, 17.617], [7.158, 8.125, 19.524], [7.016, 4.136, 19.471], [7.117, 1.258, 23.496], [7.115, 0.002, 21.914], [4.589, 6.629, 19.333], [1.864, 10.462, 23.868], [4.84, 9.622, 16.212], [7.112, 7.975, 22.096], [5.418, 9.043, 20.162], [1.716, 6.446, 19.764], [2.038, 9.086, 20.287], [5.221, 5.823, 17.224], [3.572, 8.36, 19.038], [6.919, 2.286, 17.159], [1.67, 10.296, 17.016], [3.603, 5.252, 21.904], [8.935, 9.687, 16.574], [8.868, 3.84, 22.389], [8.861, 5.215, 23.856], [7.774, 9.977, 15.034], [5.121, 3.921, 20.306], [8.87, 10.462, 23.866], [5.365, 10.463, 23.869], [5.362, 9.093, 22.396], [3.374, 5.078, 19.714], [3.612, 0.0, 21.912], [6.951, 5.746, 16.075], [0.117, 2.725, 22.107], [3.608, 6.503, 23.49], [1.865, 3.842, 22.392], [0.382, 8.267, 19.419], [0.116, 0.003, 21.908], [0.111, 7.977, 22.1], [5.368, 2.405, 23.915], [1.857, 7.655, 23.919], [8.957, 3.957, 20.267], [8.194, 3.876, 17.754], [4.676, 7.825, 17.103], [3.616, 1.256, 23.496], [10.441, 9.872, 18.3], [7.351, 9.132, 17.915], [4.391, 5.319, 15.298], [1.868, 2.405, 23.923], [5.363, 7.653, 23.918], [1.724, 1.712, 17.274], [4.604, 3.877, 13.065], [7.11, 6.506, 23.485], [8.872, 8.941, 20.284], [7.108, 5.251, 21.9], [8.765, 5.871, 17.151], [8.863, 9.093, 22.392], [0.117, 1.254, 23.496], [3.855, 10.139, 18.073], [3.351, 4.951, 17.737], [0.198, 5.038, 19.6], [7.119, 2.726, 22.102], [8.858, 7.655, 23.916], [5.485, 1.06, 16.259], [1.79, 3.837, 20.213], [1.861, 9.093, 22.393], [3.61, 7.976, 22.105], [1.859, 8.261, 17.85], [3.063, 9.793, 15.539], [1.862, 5.213, 23.866], [8.866, 2.406, 23.922], [6.855, 2.064, 19.211], [0.111, 6.507, 23.489], [6.619, 1.295, 13.878], [8.022, 8.337, 13.474], [9.574, 6.713, 19.102], [4.229, 6.645, 12.984], [0.24, 10.043, 15.696], [1.414, 7.191, 15.381], [7.048, 6.189, 18.652], [5.481, 8.759, 14.142], [8.621, 1.22, 17.059], [9.302, 1.185, 19.765], [6.559, 5.519, 13.667], [9.32, 7.633, 16.305], [3.418, 3.044, 16.17], [10.298, 2.857, 16.183], [2.123, 6.37, 11.488], [4.69, 1.136, 19.934]]}, "structure_after_r2SCAN": {"cell_angstrom": [10.5, 10.5, 29.0], "elements": "O Si O O O Si Si Si Si O O Si O O O O Si O O O O O O Si O Si O O O O O Si O O O O Si O O Si O O Si O Si Si O O O Si Si Si Si O Si Si O Si O O O Si Si O O O O O O O O O O Hf O O O Hf Hf Hf O O O Hf O O O O Hf Hf Hf Hf O Hf Hf O O O O O Hf Hf O O O Hf Hf Hf O O O O O O O Hf O O O O O O O Hf O O Hf Hf Hf O O Hf O O O O Hf O O O O O O Hf Sr Sr O O O Ba O O O Ba O O Sr Sr Sr Sr", "tags": "1001110111111100000110001101011101111010101110000101000111010000011100012222111221212111111121221122212122212222111211122112121221112211221122121111111111111111", "positions_angstrom": [[3.85, 9.147, 11.951], [4.524, 10.298, 5.74], [1.972, 4.996, 6.286], [3.505, 0.063, 9.785], [2.206, 3.499, 11.669], [3.746, 3.053, 11.751], [3.104, 3.962, 6.857], [1.211, 3.825, 13.041], [4.846, 8.113, 12.722], [0.829, 8.388, 10.269], [1.397, 2.809, 14.232], [0.635, 9.199, 11.763], [3.91, 1.424, 11.99], [8.068, 4.41, 10.934], [4.598, 0.019, 7.378], [3.506, 0.895, 5.077], [0.924, 6.164, 6.752], [7.426, 4.479, 6.134], [9.435, 8.549, 8.45], [1.598, 5.324, 13.416], [7.123, 10.327, 11.871], [1.912, 10.171, 6.682], [0.801, 6.593, 8.321], [9.848, 1.529, 6.085], [0.935, 8.059, 12.8], [7.319, 4.54, 14.642], [3.828, 8.836, 5.516], [8.846, 1.856, 11.526], [4.62, 3.964, 6.19], [5.463, 3.805, 17.606], [7.178, 6.562, 9.488], [10.38, 7.547, 9.268], [3.237, 8.404, 8.035], [7.86, 3.4, 13.315], [8.874, 4.878, 15.071], [4.714, 6.092, 9.856], [3.237, 0.045, 11.399], [7.57, 10.186, 7.334], [6.512, 3.218, 15.203], [2.565, 8.672, 6.561], [9.623, 9.758, 11.846], [9.697, 3.078, 6.491], [8.777, 3.393, 12.025], [6.012, 7.698, 11.603], [5.837, 7.31, 10.027], [2.15, 1.126, 5.96], [9.974, 0.565, 7.398], [9.91, 5.659, 6.368], [6.497, 2.114, 6.721], [4.707, 4.579, 9.217], [7.138, 0.727, 6.15], [8.481, 0.302, 11.247], [8.919, 4.444, 6.84], [8.658, 4.427, 8.458], [4.135, 9.626, 8.663], [8.338, 5.418, 9.731], [5.367, 8.673, 9.267], [4.788, 5.323, 13.682], [6.092, 4.233, 8.336], [1.653, -0.025, 11.655], [2.488, 2.455, 6.856], [8.942, 10.105, 8.216], [6.124, 3.7, 6.792], [1.508, 7.546, 6.078], [8.492, 1.073, 5.305], [10.281, 3.903, 12.238], [8.637, 0.216, 9.635], [9.592, 6.412, 10.127], [3.309, 4.565, 8.322], [6.03, 0.002, 5.204], [0.724, 1.404, 5.228], [4.53, 3.474, 10.379], [3.395, 2.631, 21.898], [5.145, 3.747, 22.179], [-0.102, 5.158, 21.697], [5.138, 5.118, 23.648], [-0.081, 4.834, 17.419], [6.958, 8.055, 19.326], [6.81, 4.068, 19.293], [6.898, 1.164, 23.288], [6.896, -0.092, 21.706], [4.37, 6.522, 19.165], [1.644, 10.368, 23.66], [4.647, 9.548, 16.101], [6.892, 7.882, 21.889], [5.212, 8.956, 19.946], [1.502, 6.364, 19.583], [1.825, 9.009, 20.093], [5.013, 5.754, 17.082], [3.378, 8.267, 18.895], [6.745, 2.226, 16.988], [1.508, 10.223, 16.844], [3.383, 5.158, 21.697], [8.791, 9.648, 16.402], [8.649, 3.746, 22.182], [8.642, 5.121, 23.649], [7.726, 9.952, 14.809], [4.897, 3.821, 20.095], [8.65, 10.369, 23.658], [5.146, 10.369, 23.662], [5.143, 8.999, 22.189], [3.156, 4.972, 19.527], [3.392, -0.093, 21.705], [6.76, 5.681, 15.916], [-0.102, 2.631, 21.899], [3.389, 6.409, 23.282], [1.646, 3.749, 22.185], [0.182, 8.198, 19.236], [-0.103, -0.091, 21.701], [-0.109, 7.883, 21.892], [5.149, 2.311, 23.708], [1.638, 7.562, 23.712], [8.754, 3.882, 20.06], [7.997, 3.823, 17.567], [4.473, 7.75, 16.975], [3.396, 1.162, 23.288], [10.259, 9.82, 18.116], [7.162, 9.035, 17.699], [4.202, 5.31, 15.159], [1.648, 2.311, 23.716], [5.143, 7.559, 23.71], [1.585, 1.642, 17.082], [4.421, 3.858, 12.98], [6.89, 6.412, 23.278], [8.661, 8.868, 20.072], [6.888, 5.157, 21.693], [8.574, 5.826, 16.98], [8.643, 8.999, 22.185], [-0.103, 1.16, 23.289], [3.643, 10.066, 17.91], [3.15, 4.863, 17.542], [-0.012, 4.966, 19.416], [6.899, 2.632, 21.895], [8.639, 7.561, 23.709], [5.327, 0.975, 16.082], [1.559, 3.744, 19.999], [1.641, 8.999, 22.186], [3.391, 7.882, 21.898], [1.661, 8.187, 17.68], [2.898, 9.7, 15.367], [1.642, 5.119, 23.659], [8.646, 2.312, 23.715], [6.663, 1.99, 19.018], [-0.109, 6.413, 23.282], [6.485, 1.189, 13.748], [7.975, 8.111, 13.523], [9.36, 6.65, 18.88], [4.106, 6.63, 12.863], [0.095, 9.958, 15.515], [1.271, 7.052, 15.318], [6.838, 6.112, 18.478], [5.382, 8.69, 14.093], [8.455, 1.172, 16.874], [9.078, 1.103, 19.61], [6.399, 5.468, 13.514], [9.097, 7.575, 16.026], [3.308, 2.948, 15.992], [10.153, 2.795, 16.029], [2.032, 6.345, 11.431], [4.477, 1.091, 19.74]]}, "run_times": ["melt and quench of 2 cells with the learned potential PET-MAD, 64 runs (160 atoms): 2,636 to 7,212 s each on 4 vCPUs (AMD EPYC, Intel Xeon).", "r²SCAN relaxation, 127 runs (160 atoms): 93 to 1,221 s each on 16 vCPUs (AMD EPYC, Intel Xeon).", "HSE06 single point, 4 runs (160 atoms): 686 to 1,504 s each on 16 vCPUs (AMD EPYC, Intel Xeon)."]}